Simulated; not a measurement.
{"formula": "Li2FeI4", "space_group": "P-42m", "property": "refractive index and optical absorption", "method": {"name": "r²SCAN+U+rVV10 by independent particles, moved to HSE06's gap, without excitons, local fields, phonons or spin–orbit coupling", "program": "dft", "known_error": "We have no test on magnets, and in our tests on 54 other crystals with direct gaps over 1.2 eV, it missed the refractive index measured below the gap by 3% on average."}, "notes": ["In a magnet one shift for all transitions is crude, and those within an ion's own shell, which colour many such crystals, are missing. If p, d or f levels of I form a band edge, spin–orbit coupling mixes them, which can brighten a weak or forbidden transition, though not one that parity forbids, and can shrink the spread between polarisations.", "Spin–orbit coupling, which is left out, narrows the band gap by an estimated 0.16 eV, and may move the onsets by as much.", "The onsets share the error of HSE06's gap. In our tests on 44 magnetic insulators of 3d metals, HSE06 missed the measured gap, mostly an edge of absorption, by 0.7 eV on average, and was usually too wide.", "The remaining notes are on the crystal's structure and ground state.", "In our tests on five chlorides and bromides, the gap in r²SCAN with a U was up to 1.5 eV too narrow.", "With spin–orbit coupling a gap in r²SCAN+U+rVV10 is usually too narrow, so it needn't be nearer the real one than the gap without.", "r²SCAN+U+rVV10 can choose the wrong magnetic order, or give one to a crystal that really has none."], "caution": "Some of these results are doubtful; see the notes after them.", "structure": {"cell": {"a": 6.256, "c": 6.164}, "sites": [["Li", "2e", 0.5, 0, 0], ["Fe", "1b", 0.5, 0.5, 0.5], ["I", "4n", 0.2476, 0.2476, 0.2621]], "relaxed_in": "r²SCAN+U+rVV10 (U = 2.5 eV on Fe)", "starting_structure": "a calculated one, made by putting other elements into a structure from the Materials Project or the Crystallography Open Database and relaxing it with the learned potential PET-OMat"}, "values": {"refractive_index_at_long_wavelengths": 1.91, "electronic_permittivity": 3.63, "refractive_index_at_589_nm": 1.96, "refractive_index_at_589_nm_by_polarisation": {"across c": 1.97, "along c": 1.95}, "birefringence_at_long_wavelengths": 0.018, "birefringence_at_589_nm": 0.021, "abbe_number": 20, "onset_of_direct_absorption_at_1_per_μm_eV": 3.51, "onset_above_band_gap_eV": 0.14, "onset_of_direct_absorption_at_10_per_μm_eV": 3.82, "direct_absorption_at_589_nm_per_μm": 0, "efficiency_of_an_ideal_solar_cell_0.5_μm_thick_by_direct_absorption_percent": 1.2}, "ground_state": {"method": "r²SCAN+U+rVV10", "program": "dft", "energy_above_hull_meV_per_atom": 30, "magnetic_order": "antiferromagnetic"}, "notes_on_the_results": {"notes": ["Every transition is moved up by 0.66 eV, which makes the least direct gap 3.43 eV, as in HSE06. The band gap in HSE06 is 3.37 eV, and without phonons nothing is absorbed between the two.", "The transition across r²SCAN+U+rVV10's least direct gap is forbidden or nearly so: its Kane energy 2|p|²/m is under 0.01 eV. The first transition at that point whose mean Kane energy is 1 eV or more lies 3.07 eV higher.", "Some polarisation reaches 1 per μm at 3.48 eV, and at 3.69 eV all of them do, a spread of 0.21 eV. By axis, it is first reached at 3.50 eV across c and 3.53 eV along c. In between, the strongest absorption falls back to 1.2 per μm, at 3.61 eV.", "Up to 10 eV, the mean ε₂, smoothed by 0.1 eV, has peaks of 1.0 at 3.9 eV, 8.0 at 7.8 eV and 7.7 at 8.8 eV.", "The order of its spins splits polarisations that the given structure makes alike, so the spread of the onsets is unsure, and the birefringence may owe something to that order."]}, "run_times": {"this_property": ["HSE06 single point with band energies (14 atoms, 18 k-points, bands at 7 k-points, spin-polarised): 1.8 min on 16 vCPUs (AMD EPYC).", "r²SCAN+U+rVV10 single point with independent-particle optics (14 atoms, 96 k-points, 24-point k-mesh for the optics, 183 bands, k·p interpolation between the k-points, spin-polarised): 92 s on 16 vCPUs (Intel Xeon).", "r²SCAN+U+rVV10 single point with independent-particle optics (14 atoms, 96 k-points, 1 k-point for the optics, 44 empty bands, spin-polarised): 48 s on 16 vCPUs (Intel Xeon).", "Together these used 66 vCPU-minutes."]}}